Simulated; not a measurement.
{"formula": "LaPd3O4", "space_group": "Pm-3n", "property": "band gap", "method": {"name": "HSE06, without phonons or spin–orbit coupling", "program": "dft", "known_error": "In our tests HSE06 closed several narrow gaps, of up to 0.3 eV, and an optical one of 0.75 eV. A zero can also be false where the real crystal has a lower symmetry."}, "notes": ["The calculation keeps the crystal's symmetry, so it could miss a gap that needs orbitals or charges to order, or atoms to pair."], "values": {"band_gap_eV": 0.0}, "structure": {"cell": {"a": 5.914}, "sites": [["La", "2a", 0, 0, 0], ["Pd", "6c", 0.25, 0, 0.5], ["O", "8e", 0.25, 0.25, 0.25]], "relaxed_in": "r²SCAN", "starting_structure": "a calculated one from the Alexandria database"}, "ground_state": {"method": "r²SCAN", "program": "dft", "energy_above_hull_meV_per_atom": 31, "band_gap_eV": 0.0, "magnetic_order": "none"}, "run_times": {"this_property": ["HSE06 single point with band energies (16 atoms, 5×5×5 k-mesh, bands at 7 k-points): 3.6 min on 16 vCPUs (AMD EPYC).", "HSE06 single point (16 atoms, 5×5×5 k-mesh): 29 s on 16 vCPUs (AMD EPYC).", "Together these used 66 vCPU-minutes."]}}